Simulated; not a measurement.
{"formula": "V2CoPt6", "space_group": "Fmmm", "property": "electric field gradients and quadrupole couplings", "method": {"name": "r²SCAN", "program": "dft", "known_error": "These runs use the DFT code's usual PAW data, as the ground state did."}, "notes": ["The gradients are for atoms at rest. Vzz is the tensor's principal value of largest size. A coupling is the size of eQVzz/h, for the isotope's tabulated quadrupole moment Q (Stone, IAEA, INDC(NDS)-0833, 2021). A site's number counts its element's sites in the structure's order.", "Spin–orbit coupling is left out, which can move the gradients at and beside Pt. In our tests it moved some heavy elements' by next to nothing, and Bi's in Bi₂Se₃ by over half.", "The gradients are those of the magnetic state, whose order, uneven filling of the orbitals or slight distortion can give a site a gradient or an asymmetry that the structure's symmetry forbids. Where it makes a site's atoms differ, the largest is given. An NQR line leaves out the hyperfine field of that order, which would split it.", "The remaining notes are on the crystal's structure and ground state.", "r²SCAN puts the magnetic metals Cr, Fe and Co too low in energy beside many of their compounds, so one that has been made can seem unstable, most of all where that element is among its competing phases.", "r²SCAN can give a metal moments that are too large, or that the real one lacks, and can choose the wrong order."], "caution": "Some of these results are doubtful; see the notes after them.", "structure": {"cell": {"a": 3.866, "b": 11.538, "c": 11.613}, "sites": [["V", "8i", 0, 0, 0.3388], ["Co", "4a", 0, 0, 0], ["Pt", "8h", 0, 0.3416, 0], ["Pt", "16m", 0, 0.1547, 0.1674]], "relaxed_in": "r²SCAN", "starting_structure": "a calculated one from the Alexandria database"}, "values": {"sites": {"V": {"Vzz_1e21_V_per_m2": -2.1, "asymmetry": 0.29, "isotope": "51V", "quadrupole_coupling_size_MHz": 2.64, "highest_NQR_line_MHz": 0.561}, "Co": {"Vzz_1e21_V_per_m2": -3.37, "asymmetry": 0.02, "isotope": "59Co", "quadrupole_coupling_size_MHz": 34.2, "highest_NQR_line_MHz": 7.33}, "Pt1": {"Vzz_1e21_V_per_m2": 8.18, "asymmetry": 0.32, "Vzz_axis": "along b"}, "Pt2": {"Vzz_1e21_V_per_m2": 9.53, "asymmetry": 0.15, "Vzz_axis": "along b"}}}, "ground_state": {"method": "r²SCAN", "program": "dft", "energy_above_hull_meV_per_atom": 4, "magnetic_order": "antiferromagnetic"}, "notes_on_the_results": {"notes": ["At Pt1, a coarser mesh of k-points changes the gradient by 8%.", "At Pt2, a coarser mesh of k-points changes the gradient by 9%.", "By Löwdin's projections in the DFT code, Pt1's d orbitals hold 8.97 electrons, and dxy + dx²−y² − (dxz + dyz)/2 − dz² is −0.03, with z along the axis of Vzz; Pt2's d orbitals hold 8.96 electrons, and dxy + dx²−y² − (dxz + dyz)/2 − dz² is −0.04, with z along the axis of Vzz. These counts move charge from anions to cations, so they compare only between sites with like neighbours, and to about 0.03 electron. A positive imbalance makes Vzz more positive, but uneven p orbitals, which aren't counted, often outweigh it.", "The gradient at Pt1 and Pt2 is what is left of large parts that cancel.", "At V and Co, a coarser mesh of k-points may change the gradient by up to a quarter, or by 0.04 × 10²¹ V/m² where it is small.", "We haven't compared a gradient at Pt1 and Pt2 with measurement, so the known error doesn't cover it."]}, "run_times": {"this_property": ["r²SCAN single point with electric field gradients (18 atoms, 768 k-points, spin-polarised): 80 s on 16 vCPUs (Intel Xeon).", "r²SCAN single point with electric field gradients on a coarser k-mesh as a check (18 atoms, 324 k-points, spin-polarised): 76 s on 16 vCPUs (Intel Xeon).", "r²SCAN single point (18 atoms, 324 k-points, spin-polarised): 49 s on 16 vCPUs (AMD EPYC).", "Together these used 55 vCPU-minutes."]}}